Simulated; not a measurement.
{"formula": "NaCuZrSe2S", "space_group": "C2/m", "property": "effective masses", "method": {"name": "r²SCAN without spin–orbit coupling or phonons, as the bare bands' conductivity masses, averaged over each edge's carriers at 300 K", "program": "The DFT code and BoltzTraP2 26.3.1"}, "notes": ["A carrier's mass is the harmonic mean over directions.", "The distance to the next band is the least at one k-point, among the states within 0.1 eV of the edge.", "Values are capped at 50 mₑ. A heavier mass is only rough, and the interpolation's noise can make it far too light.", "Coordinates of k are in the reciprocal axes of the conventional cell.", "The remaining notes are on the crystal's structure and ground state.", "r²SCAN puts Cu's and Ag's filled d levels too high, so such a compound's gap is typically 0.6 to 1.1 eV too narrow, and can close."], "caution": "Some of these results are doubtful; see the notes after them.", "structure": {"cell": {"a": 13.398, "b": 3.787, "c": 10.091, "beta": 93.98}, "sites": [["Na", "4i", 0.2423, 0, 0.2888], ["Cu", "4i", 0.4701, 0, 0.7451], ["Zr", "2a", 0, 0, 0], ["Zr", "2c", 0, 0, 0.5], ["Se", "4i", 0.0842, 0, 0.7564], ["Se", "4i", 0.3643, 0, 0.9258], ["S", "4i", 0.3751, 0, 0.5496]], "relaxed_in": "r²SCAN", "starting_structure": "a calculated one from the Open Quantum Materials Database"}, "values": {"electron_mass_mₑ": 0.83, "electron_masses_by_direction_mₑ": {"along b": 0.29, "at 7° from the normal to the bc plane": 6.1, "at 7° from c": 20}, "electron_density_of_states_mass_mₑ": 2.7, "effective_density_of_conduction_states_at_300_K_per_cm3": 1.1e+20, "conduction_bottom_at": "zone-boundary point k = (1, 0, 0)", "distance_to_the_next_conduction_band_eV": 0.06, "hole_mass_mₑ": 0.48, "hole_masses_by_direction_mₑ": {"along b": 0.2, "along c": 0.74, "normal to the bc plane": "over 50"}, "hole_density_of_states_mass_mₑ": 1.5, "effective_density_of_valence_states_at_300_K_per_cm3": 4.8e+19, "valence_top_at": "zone-boundary point k = (1, 0, 0)", "distance_to_the_next_valence_band_eV": 0.24}, "ground_state": {"method": "r²SCAN", "program": "dft", "energy_above_hull_meV_per_atom": 7, "magnetic_order": "none"}, "notes_on_the_results": {"notes": ["Holes, whose edge lies at the zone-boundary point k = (1, 0, 0): 0.20 mₑ along b, 0.74 along c and 200 normal to the bc plane, with a harmonic mean of 0.48. Their density-of-states mass, with all bands and valleys, is 1.54 mₑ. At the edge's own wavevector, the next band lies 0.38 eV lower. Among the states within 0.1 eV of the edge, that vertical distance falls to about 0.24 eV.", "The gap of these bands, 0.47 eV, is well under HSE06's with spin–orbit coupling, 0.94, so a light band's mass is probably too light."], "on_the_method": {"known_error": "These bands' gap is far from HSE06's, which our tests don't cover, and a light band's mass can then be off by a factor of two or more."}}, "run_times": {"this_property": ["r²SCAN single point with band energies, 6 runs (12 atoms, 96 k-points): from 14 s (bands at 64 k-points) to 37 s (bands at 320 k-points) on 16 vCPUs (Intel Xeon), summing to 2.6 min.", "BoltzTraP2, band interpolation and Boltzmann transport (12 atoms, 4 bands, 582 irreducible k-points): 25 s on 4 vCPUs (Intel Xeon).", "Together these used 44 vCPU-minutes."]}}